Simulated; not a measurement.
{"formula": "Sc3AlC", "space_group": "Pm-3m", "property": "Bader charges", "method": {"name": "r²SCAN, with Bader's analysis of the density", "program": "our DFT code", "known_error": "In our tests on over 100 crystals, our DFT code's and VASP's mean charges of an element differed by 0.01 e in the median, and by about 0.3 e at most, in perchlorates, where our DFT code's match a calculation with all the electrons."}, "notes": ["A Bader charge is not an oxidation state: in a salt it's usually smaller, and in an alloy it also counts how the atoms share the space.", "Our own script averages the atoms' charges, and gives any maximum of the density on a bond between two like atoms of a non-metal or metalloid to those atoms.", "Electrons between the atoms, as in an electride, count as an atom's unless the density has a maximum there."], "structure": {"cell": {"a": 4.502}, "sites": [["Sc", "3c", 0, 0.5, 0.5], ["Al", "1a", 0, 0, 0], ["C", "1b", 0.5, 0.5, 0.5]], "relaxed_in": "r²SCAN", "starting_structure": "a calculated one from the Materials Project"}, "values": {"mean_charges_e": {"Sc": 1.53, "Al": -2.22, "C": -2.38}, "mean_basin_volumes_Å3": {"Sc": 11.9, "Al": 37.7, "C": 17.8}}, "ground_state": {"method": "r²SCAN", "program": "our DFT code", "energy_above_hull_meV_per_atom": 0, "magnetic_order": "none"}, "run_times": {"this_property": ["Our DFT code, r²SCAN single point with Bader charges (5 atoms, 11×11×11 k-mesh): 5 s on 4 vCPUs (Intel Xeon)."]}}